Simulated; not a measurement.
{"formula": "Ca2MgWO6", "space_group": "P2_1/c", "property": "point defect", "of": {"defect": "La on Ca's site"}, "method": {"name": "r²SCAN supercell at one k-point, searched from several starting structures in PBEsol, corrected for its size, and set against HSE06's band edges", "program": "VASP 6.6.1, with our DFT code for the band edges and the permittivity, and pydefect 0.10.1 for the correction", "known_error": "Twenty donors' levels were 0.15 eV from measured ones on average, but the seven deeper than 0.1 eV were 0.4 off and the worst 1.4; formation energies were 0.5 eV off for Schottky and Frenkel pairs, nearly all in halides, and a like calculation of neutral oxygen vacancies was 0.8 eV off."}, "notes": ["Charges from +1 to −1 were calculated, in a supercell of 80 atoms whose images lie 10.8 Å apart. There, at one mean-value k-point, away from Γ, VASP relaxed ten defect structures with PBEsol, and then, with r²SCAN, the best at each charge that the defect held. A relaxation stops, often at its first step in the second functional, once it is predicted to gain under 4 meV more in the first or 8 meV in the second, and that gain is counted. One that runs out of steps may have up to 50 meV left. The size correction (after Kumagai and Oba) uses a static permittivity of 18 to 21 by axis.", "Only the nearest neighbours are listed, so longer bonds may be left out. In such a compound of W, HSE06's gap may be too wide as well as too narrow, and the levels' depths err with it. The edges' error also passes into the formation energies of charged states, and of those with a shallow or localised carrier.", "The remaining notes are on the crystal's structure and ground state.", "In a wide-gap oxide of Ti, V, Nb, Ta, Mo or W, the gap in r²SCAN is typically 0 to 15% below the measured edge of absorption, by our tests."], "caution": "Some of these results are doubtful; see the notes after them.", "structure": {"cell": {"a": 5.402, "b": 5.556, "c": 9.396, "beta": 124.95}, "sites": [["Ca", "4e", 0.2362, 0.0509, 0.7478], ["Mg", "2a", 0, 0, 0], ["W", "2d", 0.5, 0, 0.5], ["O", "4e", 0.17, 0.1953, 0.4563], ["O", "4e", 0.2589, 0.7162, 0.4509], ["O", "4e", 0.3483, 0.0276, 0.2595]], "relaxed_in": "r²SCAN", "starting_structure": "a measured one from the Crystallography Open Database"}, "values": {"host_band_gap_eV": 4.85, "stable_charges": [1, 0], "further_charges_may_be_stable": true, "transition_levels": [{"charges": "+1/0", "above_valence_band_eV": 3.95, "below_conduction_band_eV": 0.9, "kind": "electron localised at the defect"}], "formation_energy_with_fermi_level_at_valence_band_top_eV": {"+1": -3.88, "0": 0.07}, "formation_energy_with_fermi_level_in_mid_gap_eV": -1.45, "growth_for_these_energies": {"favours_the_defect": "most", "chemical_potentials_from_elements_at_0_K_eV": {"La": -3.82, "Ca": -3.0}, "in_equilibrium_with": ["elemental W", "solid MgO from the Materials Project", "solid La₆WO₁₂ from the Materials Project", "solid La₂WO₆ from the Materials Project"]}, "unpaired_electrons": {"+1": 0, "0": 1}, "capture_of_a_carrier": {"charge_before": 0, "captures": "hole", "zero_phonon_line_eV": 3.95, "relaxation_energy_eV": 0.92, "mean_phonon_energy_meV": 81, "huang_rhys_factor": 11.5, "classical_barrier_to_nonradiative_capture_eV": 2.48, "emission_peak_if_radiative_eV": 3.03, "emission_width_at_300_K_eV": 0.67}}, "ground_state": {"method": "r²SCAN", "program": "our DFT code", "energy_above_hull_meV_per_atom": 0, "magnetic_order": "none"}, "notes_on_the_results": {"notes": ["Aligned by the mean electrostatic potential, HSE06's valence-band top lies 0.74 eV below r²SCAN's, and its conduction-band bottom 0.39 eV above r²SCAN's, whose gap is 3.72 eV with the supercell's settings. These values leave out spin–orbit coupling, which narrows the ground state's gap by 0.08 eV. Unless it is said below, a deep level stays put while those edges move, so its depth changes by that edge's shift.", "At the level (+1/0) the electron is localised on a single W (one with 6 O neighbours). Its energy is taken from the orbital that it fills, in the distorted cell with that orbital empty, since r²SCAN would spread it out, and moves with the conduction-band bottom from r²SCAN to HSE06. It isn't known whether the defect can turn negative, since no starting structure put a second electron into the first one's distortion.", "At a charge of +1, it has 8 O at 2.37 to 2.70 Å, where Ca had 8 O at 2.33 to 2.73 Å. At a charge of 0 the defect has the localised electron. 68% of its orbital is on one W, with 12% in all on two O nearby. The W's 6 bonds to O, of 1.89 to 1.96 Å, lengthen by between 0.00 and 0.07 Å.", "At a charge of 0 the defect can capture a hole from the valence-band top, which frees 3.95 eV. The atoms then move, by 1.7 amu^½ Å in mass-weighted distance, and give 0.92 eV to phonons, so the emission peaks at 3.03 eV. Of that relaxation, 0.35 eV is the correction for the cell's size, mostly for the ions' polarisation beyond it. The motion and its forces are only those within the cell. By the forces that set off that motion, the phonons' mean energy is 81 meV, and so the Huang–Rhys factor is 11. That makes the band 0.64 eV wide at half its height in the cold, and 0.67 eV at 300 K. The two states' parabolas cross 2.5 eV up, which is the classical barrier to capture without light. Any error in HSE06's gap passes into these energies. Stiff modes rule the phonons' mean energy, so the Huang–Rhys factor is a lower bound. The hole is taken from its band's edge, though by this method it first traps itself in this crystal, by 0.85 eV, which would lower the zero-phonon line by as much. In our tests in GaN, this method's emission peaks were 0.15 to 0.9 eV too low.", "Where La has a partly filled d or f shell, its levels are less sure, since r²SCAN misplaces such a shell. At a charge of −1 the extra electrons spread widely from each of the search's usual starting structures that settled in PBEsol, whose conduction band lies too low. So four distorted starting structures were relaxed again at a k-point where that band lies 0.06 eV higher. None gave a settled structure with those electrons localised in the gap. A DX centre isn't ruled out.", "By this method an electron also traps itself in the perfect crystal, by 0.54 eV, so no more than the rest of its depth binds it to the defect.", "O₂ is taken as no richer than at 1000 K and 1 bar, and all else is at 0 K. With the Fermi level less than 3.88 eV above the valence-band top its energy is below zero, so it would form until it had pushed the Fermi level back."]}, "run_times": {"this_property": ["Our DFT code, r²SCAN single point (20 atoms, 36 k-points): 10 s on 4 vCPUs (AMD EPYC).", "Our DFT code, HSE06 single point with band energies (20 atoms, 24 k-points, bands at 4 k-points): 66 s on 16 vCPUs (AMD EPYC).", "Our DFT code, r²SCAN single point with band energies (20 atoms, 90 k-points, bands at 4 k-points): 12 s on 4 vCPUs (AMD EPYC).", "Our DFT code, r²SCAN DFPT Γ-point phonons, permittivity and Born charges with their ground state (20 atoms, 36 k-points, further k-points of its own for the field's response): 56 s on 16 vCPUs (AMD EPYC).", "pydefect, finite-size charge corrections, 17 runs: 2 to 5 s each on 4 vCPUs, summing to 43 s.", "Its runs, timed or not, include those on the perfect crystal, and any on an element, but not those behind its hull of competing phases."]}}